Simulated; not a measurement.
{"formula": "Na3TlY2O6", "space_group": "C2/m", "property": "Bader charges", "method": {"name": "r²SCAN, with Bader's analysis of the density", "program": "our DFT code", "known_error": "In our tests on over 100 crystals, our DFT code's and VASP's mean charges of an element differed by 0.01 e in the median, and by about 0.3 e at most, in perchlorates, where our DFT code's match a calculation with all the electrons."}, "notes": ["A Bader charge is not an oxidation state: in a salt it's usually smaller, and in an alloy it also counts how the atoms share the space.", "Our own script averages the atoms' charges, and gives any maximum of the density on a bond between two like atoms of a non-metal or metalloid to those atoms.", "The values leave out spin–orbit coupling.", "The remaining notes are on the crystal's structure and ground state.", "The gap in r²SCAN is typically 20 to 30% too narrow, by our tests."], "values": {"mean_charges_e": {"Na": 0.87, "Tl": 1.44, "Y": 2.17, "O": -1.4}, "mean_basin_volumes_Å3": {"Na": 8.4, "Tl": 16.4, "Y": 12.3, "O": 16.3}}, "structure": {"cell": {"a": 5.854, "b": 10.132, "c": 5.867, "beta": 109.41}, "sites": [["Na", "2a", 0, 0, 0], ["Na", "4g", 0, 0.3383, 0], ["Tl", "2d", 0, 0.5, 0.5], ["Y", "4h", 0, 0.1669, 0.5], ["O", "4i", 0.2337, 0, 0.7204], ["O", "8j", 0.2428, 0.3305, 0.7198]], "relaxed_in": "r²SCAN", "starting_structure": "a calculated one from the Alexandria database"}, "ground_state": {"method": "r²SCAN", "program": "our DFT code", "energy_above_hull_meV_per_atom": 26, "magnetic_order": "none"}, "run_times": {"this_property": ["Our DFT code, r²SCAN single point with Bader charges (12 atoms, 252 k-points): 30 s on 4 vCPUs (Intel Xeon)."]}}